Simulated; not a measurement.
{"formula": "KNbV2O8", "space_group": "Pnma", "property": "electric field gradients and quadrupole couplings", "method": {"name": "r²SCAN", "program": "dft", "known_error": "In our tests on 74 crystals, 83 quadrupole couplings of various elements lay typically 10% from the measured ones, and within 25% four times in five, though small ones can be far off."}, "notes": ["The gradients are for atoms at rest. Vzz is the tensor's principal value of largest size. A coupling is the size of eQVzz/h, for the isotope's tabulated quadrupole moment Q (Stone, IAEA, INDC(NDS)-0833, 2021). A site's number counts its element's sites in the structure's order.", "The remaining notes are on the crystal's structure and ground state.", "In a chromate or an alkali metal's vanadate, the gap in r²SCAN can be too wide, as four were by 15 to 23% in our tests."], "caution": "Some of these results are doubtful; see the notes after them.", "values": {"sites": {"K": {"Vzz_1e21_V_per_m2": 1.12, "asymmetry": 0.74, "isotope": "39K", "quadrupole_coupling_size_MHz": 1.64, "highest_NQR_line_MHz": 0.891}, "Nb": {"Vzz_1e21_V_per_m2": -1.95, "asymmetry": 0.66, "Vzz_axis": "towards a neighbouring O", "isotope": "93Nb", "quadrupole_coupling_size_MHz": 15.1, "highest_NQR_line_MHz": 2.42}, "V1": {"Vzz_1e21_V_per_m2": -1.25, "asymmetry": 0.42, "isotope": "51V", "quadrupole_coupling_size_MHz": 1.57, "highest_NQR_line_MHz": 0.33}, "V2": {"Vzz_1e21_V_per_m2": 3.81, "asymmetry": 0.51, "isotope": "51V", "quadrupole_coupling_size_MHz": 4.79, "highest_NQR_line_MHz": 0.998}, "O1": {"Vzz_1e21_V_per_m2": -0.37, "asymmetry": 0.62, "isotope": "17O", "quadrupole_coupling_size_MHz": 0.232, "highest_NQR_line_MHz": 0.065}, "O2": {"Vzz_1e21_V_per_m2": -2.78, "asymmetry": 0.95, "isotope": "17O", "quadrupole_coupling_size_MHz": 1.72, "highest_NQR_line_MHz": 0.459}, "O3": {"Vzz_1e21_V_per_m2": 0.59, "asymmetry": 0.89, "isotope": "17O", "quadrupole_coupling_size_MHz": 0.364, "highest_NQR_line_MHz": 0.098}, "O4": {"Vzz_1e21_V_per_m2": -3.03, "asymmetry": 0.92, "isotope": "17O", "quadrupole_coupling_size_MHz": 1.88, "highest_NQR_line_MHz": 0.503}, "O5": {"Vzz_1e21_V_per_m2": 2.87, "asymmetry": 0.6, "isotope": "17O", "quadrupole_coupling_size_MHz": 1.78, "highest_NQR_line_MHz": 0.503}, "O6": {"Vzz_1e21_V_per_m2": 2.89, "asymmetry": 0.95, "isotope": "17O", "quadrupole_coupling_size_MHz": 1.79, "highest_NQR_line_MHz": 0.476}}}, "structure": {"cell": {"a": 15.12, "b": 5.585, "c": 8.62}, "sites": [["K", "4c", 0.1263, 0.25, 0.0488], ["Nb", "4c", 0.3793, 0.25, 0.1784], ["V", "4c", 0.2113, 0.25, 0.4769], ["V", "4c", 0.4757, 0.25, 0.7867], ["O", "4c", 0.1301, 0.25, 0.3571], ["O", "4c", 0.3105, 0.25, 0.3699], ["O", "4c", 0.3923, 0.25, 0.6706], ["O", "4c", 0.443, 0.25, 0.9788], ["O", "8d", 0.0425, 0.0019, 0.76], ["O", "8d", 0.2036, 0.5072, 0.5905]], "relaxed_in": "r²SCAN", "starting_structure": "a calculated one from the Materials Project"}, "ground_state": {"method": "r²SCAN", "program": "dft", "energy_above_hull_meV_per_atom": 0, "magnetic_order": "none"}, "notes_on_the_results": {"notes": ["By Löwdin's projections, Nb's d orbitals hold 2.96 electrons, and dxy + dx²−y² − (dxz + dyz)/2 − dz² is −0.01, with z along the axis of Vzz. These counts move charge from anions to cations, so they compare only between sites with like neighbours, and to about 0.03 electron. A positive imbalance makes Vzz more positive, but uneven p orbitals, which aren't counted, often outweigh it.", "Where the asymmetry is near 1, Vzz's sign and axis say little."]}, "run_times": {"this_property": ["r²SCAN single point with electric field gradients (48 atoms, 60 k-points): 38 s on 16 vCPUs (AMD EPYC).", "r²SCAN single point (48 atoms, 60 k-points): 37 s on 16 vCPUs (AMD EPYC).", "Together these used 20 vCPU-minutes."]}}